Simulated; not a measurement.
{"formula": "NaNbO3", "space_group": "Cmcm", "property": "electric field gradients and quadrupole couplings", "method": {"name": "r²SCAN", "program": "dft", "known_error": "In our tests on 74 crystals, 83 quadrupole couplings of various elements lay typically 10% from the measured ones, and within 25% four times in five, though small ones can be far off."}, "notes": ["The gradients are for atoms at rest. Vzz is the tensor's principal value of largest size. A coupling is the size of eQVzz/h, for the isotope's tabulated quadrupole moment Q (Stone, IAEA, INDC(NDS)-0833, 2021). A site's number counts its element's sites in the structure's order.", "The remaining notes are on the crystal's structure and ground state.", "A real form can lie above another if it is made at high pressure or temperature. DFT can also misrank two forms, as r²SCAN puts rutile above anatase, and hcp Co above bcc.", "The gap in r²SCAN is typically 20 to 30% too narrow, by our tests."], "values": {"sites": {"Na1": {"Vzz_1e21_V_per_m2": 0.58, "asymmetry": 0.7, "Vzz_axis": "along b", "isotope": "23Na", "quadrupole_coupling_size_MHz": 1.46, "highest_NQR_line_MHz": 0.785}, "Na2": {"Vzz_1e21_V_per_m2": -1.06, "asymmetry": 0.8, "Vzz_axis": "along b", "isotope": "23Na", "quadrupole_coupling_size_MHz": 2.66, "highest_NQR_line_MHz": 1.46}, "Nb": {"Vzz_1e21_V_per_m2": 0.27, "asymmetry": 0.78, "isotope": "93Nb", "quadrupole_coupling_size_MHz": 2.13, "highest_NQR_line_MHz": 0.336}, "O1": {"Vzz_1e21_V_per_m2": 1.04, "asymmetry": 0.24, "isotope": "17O", "quadrupole_coupling_size_MHz": 0.644, "highest_NQR_line_MHz": 0.191}, "O2": {"Vzz_1e21_V_per_m2": 1.09, "asymmetry": 0.65, "isotope": "17O", "quadrupole_coupling_size_MHz": 0.673, "highest_NQR_line_MHz": 0.189}, "O3": {"Vzz_1e21_V_per_m2": 1.08, "asymmetry": 0.25, "isotope": "17O", "quadrupole_coupling_size_MHz": 0.666, "highest_NQR_line_MHz": 0.198}}}, "measured": ["Measured on NaNbO3 (Pmc21): field gradient asymmetry 0.7 (for Nb, give or take 0.1, by nuclear magnetic resonance).", "Measured on NaNbO3 (Pmc21): quadrupole coupling 20.3 MHz (for Nb, for ⁹³Nb, by nuclear magnetic resonance)."], "structure": {"cell": {"a": 7.72, "b": 7.809, "c": 7.819}, "sites": [["Na", "4c", 0, 0.0037, 0.25], ["Na", "4c", 0, 0.5119, 0.25], ["Nb", "8d", 0.25, 0.25, 0], ["O", "8e", 0.2055, 0, 0], ["O", "8f", 0, 0.2924, 0.0405], ["O", "8g", 0.2085, 0.7433, 0.25]], "relaxed_in": "r²SCAN", "starting_structure": "a calculated one from the Materials Project"}, "ground_state": {"method": "r²SCAN", "program": "dft", "energy_above_hull_meV_per_atom": 9, "magnetic_order": "none"}, "notes_on_the_results": {"notes": ["The remaining notes are on the crystal's structure and ground state.", "The crystal lies 9 meV per atom above another structure of this formula, a measured one (COD 9013407) in space group R3c."]}, "run_times": {"this_property": ["r²SCAN single point with electric field gradients (20 atoms, 150 k-points): 27 s on 4 vCPUs (Intel Xeon)."]}}